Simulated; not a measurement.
{"molecule": "AuCl(N2)", "what": "The cross section and rate for the ionisation of chloro(dinitrogen)gold by electrons, with its polarisability, in the gas", "formula": "AuClN2", "ligands": {"N2": "dinitrogen"}, "about": "Each species is calculated as one molecule in vacuum, in its lowest form found. Molecules are chosen to fill series, and some have never been made.", "series": ["The ions of MCl(N2), in the gas", "The ions of AuClL (L neutral), in the gas"], "method": {"structure": "The lowest form found of the neutral, a singlet, from starts that the learned potential OrbMol-v2 proposed. It was relaxed in ωB97X-D3(BJ), in PySCF.", "cross_section": "The binary-encounter-Bethe (BEB) model of Kim and Rudd (Phys. Rev. A 50, 3954), a formula with no fitted constant, on the binding and kinetic energies of Hartree–Fock orbitals from PySCF 2.15.1. Those are in def2-TZVP. The level with the largest share (95%) of the orbital that ωB97X-D3(BJ)'s ion lacks is moved to ωB97M-V's vertical ionisation energy, as is any that lies above that, and the others keep Hartree–Fock's energies, which are often too deep. The rates depend strongly on those levels, so they're rougher than the peak. It's the total over all the ions that a collision gives, but leaves out excitation followed by autoionisation. Orbitals of like energies are listed together. Atoms beyond Ne have that basis uncontracted, and SBKJC core potentials, after Huo and Kim (Chem. Phys. Lett. 319, 576). Ionisation from those cores is left out.", "on_G₀W₀'s_levels": "The same sum, on ωB97X-D3(BJ)'s orbitals in that basis, with their binding energies from PySCF's G₀W₀ (density-fitted, by analytic continuation), and with no level moved. Each estimates a band of the photoelectron spectrum, without spin–orbit coupling, though beyond about 20 eV a real band often breaks up into satellites. Levels that DFT puts deeper than 40 eV only keep DFT's energies, and are marked so. A level's make-up is Löwdin's, in the free atoms' orbitals.", "dipole_and_polarisability": "ωB97M-V without its VV10 term, in PySCF, with all electrons in x2c-TZVPPall and diffuse functions. The polarisability is the electronic part alone, from the dipole in small static fields."}, "checks_against_measurements": ["On 1 measured peak cross section of a transition metal's compound, BEB on Hartree–Fock's levels is off by 0.30 Å² (2.0%), but that is too few to judge. BEB on G₀W₀'s levels is off by 9.7%.", "The rates, and the cross sections away from the peak, aren't checked.", "On 23 measured first photoelectron bands of transition metals' compounds (mostly closed shells), G₀W₀ is off by a mean of 0.25 eV (2.6%) and at most 0.7 eV, which passes the limit of 5% that was set beforehand. Their deeper levels aren't checked.", "On 16 measured polarisabilities (of hydrides, halides, three metallocenes and OsO4), ωB97M-V is off by a mean of 0.31 Å³ (3.6%), which passes the limit of 6% that was set beforehand, as do its trends. It had no case like this one, so this counts as unchecked."], "vertical_ionisation_energy_eV": {"ωB97M-V": 10.09, "PBE0-D3(BJ)": 10.09, "r²SCAN-D4": 10.12, "B2GP-PLYP-D3(BJ)": 10.16, "CCSD(T)": 10.16}, "Hartree–Fock_orbitals_[binding_eV,kinetic_eV,electrons]": [[10.7, 31.4, 4, "moved to the ionisation energy"], [11.0, 37.0, 2], [13.7, 69.5, 4], [14.1, 46.2, 2], [14.5, 60.1, 4], [19.3, 45.0, 4], [20.2, 57.0, 2], [24.8, 58.7, 2], [27.9, 16.4, 2], [42.3, 70.0, 2], [76.5, 67.9, 6], [129.1, 52.3, 2], [429.1, 602.1, 4]], "BEB_cross_section_Å²": {"12 eV": 0.606, "15 eV": 1.83, "20 eV": 4.16, "30 eV": 7.64, "50 eV": 10.6, "70 eV": 11.4, "100 eV": 11.3, "200 eV": 9.25, "500 eV": 5.6, "1000 eV": 3.44}, "its_peak": {"eV": 80, "Å²": 11.4}, "BEB_rate_coefficient_for_Maxwellian_electrons_m³_per_s": {"kT = 2 eV": {"value": 3e-16, "with_the_methods'_highest_and_lowest_ionisation_energies": [2.9e-16, 3e-16]}, "kT = 3 eV": {"value": 2.4e-15, "with_the_methods'_highest_and_lowest_ionisation_energies": [2.4e-15, 2.4e-15]}, "kT = 5 eV": {"value": 1.5e-14, "with_the_methods'_highest_and_lowest_ionisation_energies": [1.5e-14, 1.5e-14]}, "kT = 10 eV": {"value": 7.8e-14, "with_the_methods'_highest_and_lowest_ionisation_energies": [7.8e-14, 7.8e-14]}}, "on_G₀W₀'s_levels": {"G₀W₀_levels_[binding_eV,kinetic_eV,electrons,make-up]": [[10.2, 33.6, 4, "82% Cl 3p"], [10.7, 38.5, 2, "34% Au 5d, 34% Au 6s"], [12.0, 68.6, 4, "100% Au 5d"], [13.0, 45.4, 2, "47% Cl 3p, 39% Au 5d"], [13.0, 56.5, 4, "76% Au 5d"], [17.8, 57.7, 2, "56% N 2p, 34% N 2s"], [18.4, 46.9, 4, "93% N 2p"], [21.9, 58.6, 2, "44% N 2p, 41% N 2s"], [23.9, 16.8, 2, "87% Cl 3s"], [36.6, 71.3, 2, "68% N 2s, 28% N 2p"], [68.3, 68.7, 6, "100% Au 5p", "DFT's"], [117.0, 53.7, 2, "99% Au 5s", "DFT's"], [397.1, 601.3, 4, "100% N 1s", "DFT's"]], "BEB_cross_section_Å²": {"12 eV": 0.589, "15 eV": 2.25, "20 eV": 4.9, "30 eV": 8.76, "50 eV": 12.0, "70 eV": 12.7, "100 eV": 12.5, "200 eV": 10.2, "500 eV": 6.14, "1000 eV": 3.76}, "its_peak": {"eV": 78, "Å²": 12.8}, "BEB_rate_coefficient_for_Maxwellian_electrons_m³_per_s": {"kT = 2 eV": 3.4e-16, "kT = 3 eV": 2.8e-15, "kT = 5 eV": 1.8e-14, "kT = 10 eV": 9e-14}, "agreement": "Its first level, at 10.17 eV, is 1% below ωB97M-V's vertical ionisation energy without its spin–orbit shift. Its peak is 11% above that on Hartree–Fock's levels, and its rate at kT = 3 eV is 15% above theirs."}, "in_ωB97M-V": {"dipole_moment_D": 5.07, "mean_polarisability_Å³": 9.04}, "atoms_in_ωB97X-D3(BJ)_Å": "Au 0.000 0.000 0.000; Cl -1.317 1.762 0.322; N 1.186 -1.587 -0.294; N 1.832 -2.451 -0.457", "run_times": ["ωB97X-D3(BJ) relaxations of a neutral species, with its vibrations, and its single points in four functionals and with spin–orbit coupling, and its ions at that structure, its Hartree–Fock orbitals and its dipole in small fields, in PySCF (4 atoms): 311 s on 4 vCPUs (AMD EPYC).", "ωB97X-D3(BJ) single points of a neutral and its cation, with the neutral's Hartree–Fock orbitals and G0W0 levels, in PySCF (4 atoms): 34 s on 4 vCPUs (Intel Xeon)."]}